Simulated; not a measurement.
{"formula": "MnScO3", "space_group": "P6_3cm", "property": "magnetic ordering temperature, exchange couplings and magnons", "method": {"name": "r²SCAN linear response, with a classical Monte Carlo", "program": "The DFT code and UppASD 6.0.2", "known_error": "On insulators it came within a fifth of the measured ordering temperature for 10 of 16 in our first test, but within a quarter for only 3 of 11 in a second, where it gave 0.5 to 5 times the measured one."}, "notes": ["These values belong to the calculated collinear order, which may well not be the real one, and another order would have others.", "The spins are turned slightly, with all the electrons free to relax, and the energy is mapped on E = −Σ J e·e over pairs of unit vectors, so a positive J favours parallel spins.", "The response is on a k-mesh of 108 points, with 312 empty bands and a smearing of 0.05 eV.", "The response leaves out the U with which the crystal was relaxed.", "The model leaves out anisotropy, which can hold a collinear order against a small gain.", "The Curie–Weiss temperature is much rougher than an ordering temperature, and can have the wrong sign where couplings compete.", "A coupling's neighbours are the number of such pairs that an atom of its first site has, on average.", "With the same couplings, quantum spins S would have mean-field and Curie–Weiss temperatures (S + 1)/S times as large as these classical ones.", "For Cr, Mn, Fe and Ni, r²SCAN's couplings are about 1.1 to 1.7 times too strong (judging by Alaei et al., arXiv:2504.15764). Classical spins order too low, which partly hides that in the temperature.", "The remaining notes are on the crystal's structure and ground state.", "In our tests on oxides, the gap in r²SCAN with a U missed measured ones by 0.5 eV on average, and was about as often too wide as too narrow.", "r²SCAN+U can choose the wrong magnetic order, or give one to a crystal that really has none."], "caution": "Some of these results are doubtful; see the notes after them.", "structure": {"cell": {"a": 5.838, "c": 11.18}, "sites": [["Mn", "6c", 0.3331, 0, 0], ["Sc", "2a", 0, 0, 0.2247], ["Sc", "4b", "1/3", "2/3", 0.2703], ["O", "2a", 0, 0, 0.0319], ["O", "4b", "1/3", "2/3", 0.4736], ["O", "6c", 0.3017, 0, 0.832], ["O", "6c", 0.366, 0, 0.1671]], "relaxed_in": "r²SCAN+U (U = 1.7 eV on Mn)", "starting_structure": "a calculated one from the Materials Project"}, "values": {"curie_temperature_K": null, "mean_field_temperature_K": null, "curie_weiss_temperature_K": -461, "model_keeps_the_order": false, "magnon_bandwidth_meV": null, "mean_spins_with_what_they_induce_μB": {"Mn": 3.82}, "chief_couplings": [{"pair": "Mn–Mn", "distance_Å": 3.37, "neighbours": 6, "spins": "67% opposed", "J_meV": -21.7}, {"pair": "Mn–Mn", "distance_Å": 5.84, "neighbours": 2, "spins": "parallel", "J_meV": 1.7}, {"pair": "Mn–Mn", "distance_Å": 5.84, "neighbours": 4, "spins": "parallel", "J_meV": 0.7}, {"pair": "Mn–Mn", "distance_Å": 5.92, "neighbours": 2, "spins": "parallel", "J_meV": 0.14}, {"pair": "Mn–Mn", "distance_Å": 5.92, "neighbours": 4, "spins": "67% opposed", "J_meV": 0.04}, {"pair": "Mn–Mn", "distance_Å": 6.74, "neighbours": 6, "spins": "67% opposed", "J_meV": 0.9}]}, "measured": ["The measured magnetic order is antiferromagnetic, in a 120° pattern, by neutron diffraction, on a polycrystal, at low temperature (Bieringer and Greedan, Journal of Solid State Chemistry, 1999).", "The measured Néel temperature is 130 K, by magnetic susceptibility, on a polycrystal (Tomuta et al., arXiv:cond-mat/0103609, 2001).", "A real order can be non-collinear, or repeat over a longer distance than any of the few arrangements that are calculated.", "Measured on MnO3Sc (P21/c): Curie-Weiss temperature -100 K (roughly, from the magnetic susceptibility)."], "ground_state": {"method": "r²SCAN+U", "program": "dft", "energy_above_hull_meV_per_atom": 0, "magnetic_order": "ferrimagnetic"}, "notes_on_the_results": {"notes": ["In this calculation it is an insulator.", "All of one atom's couplings add up to: Mn +56.2 meV. In such a sum each counts as positive where it favours this order. The model fades them out between 7 and 14 Å, and each sum is of the faded ones, though the chief couplings are given whole. Pairs that the crystal's symmetry relates have different couplings in this order, which no Heisenberg model on a rigid lattice would give. The couplings are therefore averaged, and then add up to: Mn +48.2 meV. In the model, parallel spins lie 84 meV per spin above this order, with the structure held.", "Cooled in UppASD, the model ends in a spiral or canted state, 10 meV per spin below this order. That gain is 30.3% of the cooled state's energy. In that state the Mn–Mn pairs at 3.37 Å that are parallel in this order have a mean cosine of −0.50, and the Mn–Mn pairs at 3.37 Å that are opposed in this order have a mean cosine of −0.50. That is for the averaged couplings. With those that were calculated, a small turn lowers this order's energy markedly, so a canted state or another order may lie lower.", "In a classical Monte Carlo (UppASD) the cooled state orders at 95 K, against 267 K in mean field. Since that state isn't the collinear order that was calculated, neither of its temperatures is given as a value. Couplings from small turns may not hold so far from the calculated order, so they suggest only that turning some spins would lower it. In one direction its order has next to no stiffness, since its layers or chains are hardly coupled or since couplings cancel, and a lone layer or chain of such spins never quite orders. So the Monte Carlo's figure is only an estimate: the temperature at which the order spreads across the finite sample that was simulated, or across one of its layers. Whether and where the real crystal orders would depend on its anisotropy and on quantum fluctuations, which are left out. In a ferrimagnet the Curie–Weiss temperature describes only the susceptibility far above the transition, and says little about the transition itself."]}, "run_times": {"this_property": ["r²SCAN single point (30 atoms, 48 k-points, spin-polarised, light settings): 28 s on 16 vCPUs (AMD EPYC).", "r²SCAN single point with exchange couplings (30 atoms, 108 k-points, spin-polarised): 22 min on 16 vCPUs (AMD EPYC).", "UppASD, classical Heisenberg Monte Carlo temperature scan with the model's ground state (6 spins and 618 couplings per cell, supercells of some thousands of spins): 1.8 min on 16 vCPUs (AMD EPYC).", "Together these used 6.5 vCPU-hours."]}}